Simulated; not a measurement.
{"formula": "CsTe2O6", "space_group": "R-3m", "property": "relaxed structure and formation energy", "method": {"name": "r²SCAN", "program": "our DFT code", "known_error": "On oxides and halides in our tests, it missed measured formation enthalpies by 0.07 eV per atom and volumes by 1% on average. Its competing phases and elements may have used any of our builds. Put on one zero, their energies agreed within 0.13 meV per atom in nine of ten, but about one magnetic run in fifty ended in another state."}, "notes": ["A learned potential took the relaxation's first steps, and DFT finished it. No distortion of lower symmetry was looked for, except any that an order of spins or orbitals brings, so the crystal may be unstable against one.", "The values with spin–orbit coupling rest on a further run, with no atom moved. All the others leave it out. In our tests on six compounds, our DFT code and VASP differed by 0.01 eV per atom on average in the coupling's effect on the formation energy.", "The hull is built from a list of measured and predicted phases of these elements, in the same method. Most of those were relaxed by a learned potential and then loosely by DFT, which in a few left the potential's cell as it was.", "A label such as Te1 counts that element's sites, in the structure's order.", "The formation energy is relative to bcc Cs, trigonal Te and O₂ molecules."], "values": {"formation_energy_eV_per_atom": -1.29, "energy_above_hull_meV_per_atom": 0, "cohesive_energy_eV_per_atom": 3.76, "band_gap_eV": 0.97, "gap_is_direct": true, "least_direct_gap_eV": 0.97, "density_g_per_cm3": 5.66, "volume_Å3_per_atom": 15.78, "magnetic_order": "none", "formation_energy_with_spin_orbit_eV_per_atom": -1.273, "band_gap_with_spin_orbit_eV": 0.97, "least_direct_gap_with_spin_orbit_eV": 0.97, "dimensions_of_bonding": 3, "is_polar": false, "nearest_neighbours_Å": {"Te–O": 1.9, "Cs–O": 3.2}, "neighbours": {"Cs": "15 O (6 at 3.20 to 3.21 and 9 at 3.66 to 3.70 Å) [3 more O at 3.89 Å]", "Te1": "6 O at 2.10 Å [TeO₆ octahedron]", "Te2": "6 O (2 at 1.90 and 4 at 1.95 Å) [TeO₆ octahedron, angles 86 to 94°]", "O1": "2 Te at 1.95 Å (139° apart) and 2 Cs at 3.21 and 3.66 Å", "O2": "2 Te at 1.90 and 2.10 Å (136° apart) and 3 Cs (1 at 3.20 and 2 at 3.70 Å)"}, "lowest_mixture_of_other_formulas": [{"formula": "Te2O5", "space_group": "P2_1", "share_of_atoms": 0.389, "formation_energy_eV_per_atom": -1.001, "structure_is_from": "the Materials Project"}, {"formula": "Cs2TeO4", "space_group": "Pnma", "share_of_atoms": 0.389, "formation_energy_eV_per_atom": -1.53, "structure_is_from": "the Materials Project"}, {"formula": "TeO3", "space_group": "R-3c", "share_of_atoms": 0.222, "formation_energy_eV_per_atom": -0.932, "structure_is_from": "the Materials Project"}], "energy_above_that_mixture_meV_per_atom": -98}, "measured": ["Measured at 298 K: a = 7.279 Å and c = 18.300 Å (Siritanon et al., Inorganic Chemistry, 2011; COD 4326104). The relaxed volume is 1.5% larger. In the measured cell, the relaxed fractional coordinates put every atom within 0.03 Å of its measured place.", "Measured: band gap 1.36 eV (powder, diffuse reflectance).", "Measured: volume 15.55 Å³/atom (298 K, diffraction)."], "structure": {"cell": {"a": 7.317, "c": 18.374}, "sites": [["Cs", "6c", 0, 0, 0.3772], ["Te", "3a", 0, 0, 0], ["Te", "9d", 0.5, 0, 0.5], ["O", "18h", 0.1299, 0.8701, 0.1851], ["O", "18h", 0.1363, 0.8637, 0.9348]], "relaxed_in": "r²SCAN", "before_relaxation": {"source": "a measured one from the Crystallography Open Database", "space_group": "R-3m", "cell": {"a": 7.279, "c": 18.3}, "sites": [["Cs", "6c", 0, 0, 0.378], ["Te", "3a", 0, 0, 0], ["Te", "9d", 0.5, 0, 0.5], ["O", "18h", 0.1295, 0.8705, 0.1842], ["O", "18h", 0.138, 0.862, 0.9346]]}}, "notes_on_the_results": {"notes": ["Through its 6 O, each Te shares corners with 6 Te (Te–O–Te 136 to 139°). That count leaves out Cs.", "Another structure of this formula, one from the Materials Project in space group Fd-3m, lies 9 meV per atom above the crystal.", "The relaxed crystal is itself among the listed phases, one from the Materials Project, and the Materials Project or the COD lists a sample in its space group.", "No moments survive from a start with parallel spins.", "The band gap is direct, at the zone-boundary point k = (0, 0, 1.5). The valence bands are as high at a point near k = (0.17, 0.17, 1.5), to within 0.01 eV. Here k is in the reciprocal axes of the conventional cell.", "At its size, the gap in r²SCAN is typically 20 to 40% too narrow, by our tests, and can be under half the real one."]}, "run_times": {"relaxation_and_ground_state": ["Our DFT code, r²SCAN single point, 3 runs (18 atoms): from 9 s (3×3×3 k-mesh, spin-polarised) to 11 s (3×3×3 k-mesh) on 4 vCPUs (AMD EPYC), summing to 30 s.", "Our DFT code, r²SCAN relaxation (18 atoms, 3×3×3 k-mesh, 6 steps): 10 s on 4 vCPUs (AMD EPYC).", "Our DFT code, r²SCAN single point with band energies, 2 runs (18 atoms, 50 k-points): 15 s (bands at 11 k-points) and 22 s (bands at 33 k-points) on 4 vCPUs (AMD EPYC).", "Our DFT code, r²SCAN+SOC single point with band energies (18 atoms, 3×3×3 k-mesh, bands at 9 k-points): 10 s on 16 vCPUs (AMD EPYC).", "Together these used 7.8 vCPU-minutes."]}}